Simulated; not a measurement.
{"formula": "Nb3C2", "space_group": "R-3c", "property": "optical response and colour of a metal", "method": {"name": "r²SCAN", "program": "dft", "known_error": "In our tests on 21 metals, its reflectance near 633 nm missed the measured one by 4 percentage points in the median, but by 19 to 28 in copper, TiN and AuAl₂, and in an earlier test by 38 in VN."}, "notes": ["The spectrum is that of independent particles, without local fields or spin–orbit coupling. The free electrons' damping isn't calculated, but taken as 0.1 eV. The transitions between bands are smeared by 0.1 eV, and their lifetimes, which would smooth peaks and dips, are left out.", "A reflectance is a flat surface's at normal incidence, and the colour is that of its mirror reflection in daylight. They and ε are means over polarisations. The film is free-standing and has that mean ε, and the sunlight is AM1.5G. The sphere is far smaller than the wavelength, and a value for a range is a mean over photon energy.", "The lowest plasmon is taken as the first energy at which ε₁ rises through zero with an ε₂ under 2, or under 5 if that zero is sharp. The strongest peak of energy loss can lie far higher. Over 8 eV ε₁ often grazes zero, so the plasmon can be many eV wide, and another zero could have counted. Its energy hasn't been tested against measurement."], "caution": "The crystal's structure or ground state is in some doubt; see the notes after the results.", "values": {"unscreened_plasma_energy_of_free_electrons_eV": 3.92, "least_unscreened_plasma_energy_over_polarisations_eV": 3.21, "polarisation_of_plasmon_and_onset": "along c", "lowest_plasmon_eV": 19.63, "interband_onset_eV": null, "reflectance_percent": {"450 nm": 49, "550 nm": 55, "633 nm": 58, "650 nm": 57}, "permittivity_at_633_nm": {"ε1": 3.5, "ε2": 29}, "interband_ε2": {"0.5 eV": 24, "0.75 eV": 26, "1 eV": 36, "1.25 eV": 33, "1.5 eV": 28, "2 eV": 28, "3 eV": 15, "5 eV": 11}, "colour_CIELAB": {"L*": 79, "a*": 1, "b*": 6, "C*": 6}, "sunlight_absorbed_by_an_opaque_piece_percent": 44, "daylight_through_a_10_nm_film_percent": 19, "width_of_hyperbolic_range_eV": 0.0, "absorption_of_a_small_sphere_in_water_um2_per_um3": {"400 to 700 nm": 13, "700 to 1350 nm": 4.1}, "mean_interband_ε2_from_800_to_2500_nm": 30}, "structure": {"cell": {"a": 5.474, "c": 15.044}, "sites": [["Nb", "18e", 0.3245, 0, 0.25], ["C", "12c", 0, 0, 0.159]], "relaxed_in": "r²SCAN", "starting_structure": "a calculated one from the Alexandria database"}, "ground_state": {"method": "r²SCAN", "program": "dft", "energy_above_hull_meV_per_atom": 41, "magnetic_order": "none"}, "notes_on_the_results": {"notes": ["The free electrons' plasma energy is 3.92 eV (3.2 across c and 5.1 along c). The plasmon is given for light polarised along c, where the crystal conducts best. That polarisation's ε₁ first rises through zero at 0.79 eV, but with an ε₂ of 27 that is too damped to count as a plasmon. The lowest zero that is sharp, or has little loss, is the plasmon at 19.63 eV.", "Up to 8 eV, the mean ε₂ of the transitions between bands has a local peak of 36 at 1.1 eV. For light polarised along c, the ε₂ of the transitions between bands is already over 1 at 0.3 eV, the lowest energy that is looked at, so no onset is given. A clear window, in which it stays under 1 just above the plasmon, is looked for only where the plasmon lies under 5 eV.", "At 633 nm, depending on the polarisation, it reflects 56% across c and 61% along c, a contrast of 4 points by the unrounded values.", "The absorption of a small sphere of it in water has no strong, clear peak between 0.5 and 5 eV, but rises to 41 μm² per μm³ by 5 eV. The sphere's plasmon needs ε₁ near −3.5 and a small ε₂.", "From 2.04 eV to 3.33 eV, ε₁ is negative for one polarisation and positive for another, and that is the widest of several such stretches. But to count as hyperbolic it has to be larger in size than ε₂ in both, and no such range is 0.05 eV wide. Within that stretch it comes nearest at 2.60 eV, where ε is 2.6 + 16i across c and −2.8 + 20i along c.", "The remaining notes are on the crystal's structure and ground state.", "Another structure of this formula, one from Alexandria in space group Fddd, lies 20 meV per atom below the crystal."]}, "run_times": {"this_property": ["r²SCAN single point with independent-particle optics (10 atoms, 448 k-points, 121 bands, k·p interpolation between the k-points): 63 s on 4 vCPUs (AMD EPYC)."]}}